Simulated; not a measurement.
{"formula": "C5H7O2Tl", "space_group": "Iba2", "property": "Seebeck coefficient against doping and temperature", "of": {"carriers": "electrons"}, "method": {"name": "Boltzmann equation at a constant relaxation time, on r²SCAN's bands with spin–orbit coupling and without rVV10", "program": "The DFT code and BoltzTraP2 26.3.1", "known_error": "In our only tests with gaps over 1 eV in r²SCAN, on three oxides and TiCoSb, whose gaps reach 2.2 eV, it fell short of all 14 measured coefficients, typically by a third. Our checks add no k-points between the lines that a note describes, so a value can occasionally be off by several times what they show, above all where many bands cross near an edge, as in a supercell."}, "notes": ["Each mass is that of one parabolic band with as many electrons and the same conductivity or Seebeck coefficient.", "While one sign of carrier conducts, the coefficient depends on how the relaxation time changes with energy, and not on its length. The second set of values has scattering in proportion to the density of states, which in doped crystals missed measurements by more, nearly always falling short, and sometimes had the wrong sign.", "The highest power factor is sought among the dopings of 10¹⁷ to 10²¹ per cm³ that give the coefficient the carriers' own sign, and leave the Fermi level within 0.5 eV of the gap.", "Doping only moves the Fermi level in the static crystal's bands, which is crude at 10²¹ per cm³. Phonon drag and polarons are left out, and whether the crystal can be so doped or so heated isn't calculated.", "The remaining notes are on the crystal's structure and ground state.", "The gap in r²SCAN+rVV10 is typically 20 to 30% too narrow, by our tests."], "caution": "Some of these results are doubtful; see the notes after them.", "structure": {"cell": {"a": 10.941, "b": 20.308, "c": 5.34}, "sites": [["Tl", "8c", 0.1159, 0.2393, 0], ["H", "8c", 0.0086, 0.4276, 0.4585], ["H", "8c", 0.0136, 0.1075, 0.6442], ["H", "8c", 0.0859, 0.0334, 0.5462], ["H", "8c", 0.1126, 0.3941, 0.2443], ["H", "8c", 0.1496, 0.4684, 0.4063], ["H", "8c", 0.1347, 0.0754, 0.822], ["H", "8c", 0.2238, 0.0439, 0.2373], ["C", "8c", 0.1009, 0.0816, 0.6306], ["C", "8c", 0.1059, 0.4203, 0.4219], ["C", "8c", 0.1595, 0.3777, 0.625], ["C", "8c", 0.1912, 0.123, 0.4869], ["C", "8c", 0.2504, 0.4058, 0.7798], ["O", "8c", 0.1188, 0.3198, 0.6413], ["O", "8c", 0.2088, 0.1809, 0.5683]], "relaxed_in": "r²SCAN+rVV10", "starting_structure": "a measured one from the Crystallography Open Database"}, "values": {"net_doping_per_cm3": [1e+18, 1e+19, 1e+20, 1e+21], "seebeck_coefficient_microvolt_per_K": {"300 K": [-586, -387, -192, -66], "600 K": [-672, -474, -279, -110], "900 K": [-724, -526, -329, -144]}, "seebeck_coefficient_with_scattering_by_density_of_states_microvolt_per_K": {"300 K": [-562, -363, -164, 22], "600 K": [-620, -422, -224, -36], "900 K": [-670, -472, -274, -88]}, "seebeck_coefficient_by_axis_microvolt_per_K": {"a": {"300 K": [-590, -392, -196, -64], "600 K": [-672, -474, -278, -102], "900 K": [-716, -517, -320, -127]}, "b": {"300 K": [-486, -289, -107, -173], "600 K": [-686, -490, -311, -171], "900 K": [-756, -558, -363, -174]}, "c": {"300 K": [-574, -375, -178, -74], "600 K": [-673, -475, -282, -138], "900 K": [-752, -554, -359, -189]}}, "conductivity_over_relaxation_time_1e18_per_ohm_m_s": {"300 K": [0.017, 0.17, 1.6, 10], "600 K": [0.012, 0.12, 1.1, 8.2], "900 K": [0.0084, 0.083, 0.81, 6.4]}, "conductivity_over_relaxation_time_by_axis_1e18_per_ohm_m_s": {"a": {"300 K": [0.038, 0.38, 3.7, 25], "600 K": [0.028, 0.28, 2.7, 19], "900 K": [0.019, 0.19, 1.8, 14]}, "b": {"300 K": [7.2e-05, 0.00068, 0.0042, 0.033], "600 K": [3.6e-05, 0.00035, 0.0033, 0.031], "900 K": [2.9e-05, 0.00028, 0.0028, 0.026]}, "c": {"300 K": [0.012, 0.12, 1.2, 5.7], "600 K": [0.0082, 0.081, 0.77, 5.5], "900 K": [0.0061, 0.061, 0.59, 5.0]}}, "fermi_level_above_the_conduction_band_bottom_eV": {"300 K": [-0.12, -0.06, 0.01, 0.13], "600 K": [-0.3, -0.18, -0.05, 0.1], "900 K": [-0.5, -0.33, -0.15, 0.06]}, "conductivity_mass_in_electron_masses": {"300 K": [1.7, 1.7, 1.7, 2.7], "600 K": [2.4, 2.4, 2.5, 3.4], "900 K": [3.4, 3.4, 3.5, 4.4]}, "seebeck_mass_in_electron_masses": {"300 K": [2.0, 2.0, 1.9, 2.2], "600 K": [2.0, 2.0, 2.0, 2.0], "900 K": [2.0, 2.0, 2.0, 1.9]}, "highest_power_factor_over_relaxation_time_1e10_W_per_m_K2_s": {"300 K": 6.0, "600 K": 12, "900 K": 14}, "doping_at_that_power_factor_per_cm3": {"300 K": 1e+20, "600 K": 4e+20, "900 K": 6e+20}, "seebeck_coefficient_at_that_power_factor_microvolt_per_K": {"300 K": -170, "600 K": -170, "900 K": -185}, "gap_of_these_bands_eV": 3.11}, "ground_state": {"method": "r²SCAN+rVV10", "program": "dft", "energy_above_hull_meV_per_atom": 131, "magnetic_order": "none"}, "notes_on_the_results": {"notes": ["The bands have a gap of 3.11 eV, against a gap of 3.14 eV without spin–orbit coupling.", "Within 0.3 eV of their bottom, the conduction bands have minima at Γ (one valley) and at a point near k = (0, 0.99, 0.24) (2 valleys, 0.16 eV higher). Here k is in the reciprocal axes of the conventional cell. Valleys with a barrier of under 15 meV between them count as one. Where two bands cross, the interpolation can make the crossing look like a valley.", "The sums count the calculated bands' states within 1.2 eV of the band edges, with BoltzTraP2's limit on the Fermi function's argument (fd._FD_XMAX) set to 60. For the second set, our script finds the mean squared velocity at each energy in bins of 0.005 meV, on up to eight randomly shifted k-meshes.", "BoltzTraP2 interpolated the bands from 433 k-points that symmetry leaves distinct, and misses further points near the edges by about 1 meV. The crystal's lattice planes lie up to 10.2 Å apart, so each k-point near a band edge was put on a line of 16 across the zone, at right angles to those planes. As a check, the sums were repeated with lines of half as many, and with a Fourier series that is smoother from one line to the next, each time with other random shifts. That changes the given tables of Seebeck coefficients and conductivities by 3% or less, with a coefficient's size taken as at least 86 μV/K and at most 500.", "The values without an axis are for grains of all orientations side by side. It can conduct under 5% as well along b as it does at best, so the coefficient there is of little use.", "The remaining notes are on the crystal's structure and ground state.", "Its volume ends 6% smaller than in the measured structure from which it began. The calculation leaves out thermal and zero-point expansion."]}, "run_times": {"this_property": ["r²SCAN single point, 2 runs (60 atoms): 13 s (24 k-points) and 28 s (64 k-points) on 16 vCPUs (AMD EPYC).", "r²SCAN single point with band energies, 3 runs (60 atoms, 24 k-points): from 16 s (bands at 14 k-points) to 24 s (bands at 36 k-points) on 16 vCPUs (AMD EPYC), summing to 57 s.", "r²SCAN+SOC single point with band energies, 3 runs (60 atoms, 24 k-points): from 45 s (bands at 19 k-points) to 4.4 min (bands at 96 k-points) on 16 vCPUs, summing to 6.1 min.", "r²SCAN+SOC single point with band energies, 2 runs (60 atoms, 24 k-points): 7.2 min (bands at 158 k-points) and 7.9 min (bands at 157 k-points) on 16 vCPUs (Intel Xeon).", "BoltzTraP2, band interpolation and Boltzmann transport, 3 runs (60 atoms, 36 bands): from 32 s (235 irreducible k-points) to 39 s (433 irreducible k-points) on 4 vCPUs (AMD EPYC), summing to 1.7 min.", "BoltzTraP2, band interpolation and search for valleys (60 atoms, 36 bands, 124 irreducible k-points): 4 s on 4 vCPUs (Intel Xeon).", "Together these used 6.2 vCPU-hours."]}}